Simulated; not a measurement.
{"formula": "Rb2ZrI4Br2", "space_group": "I4/mmm", "property": "Bader charges", "method": {"name": "r²SCAN+rVV10, with Bader's analysis of the density", "program": "our DFT code", "known_error": "In our tests on over 100 crystals, our DFT code's and VASP's mean charges of an element differed by 0.01 e in the median, and by about 0.3 e at most, in perchlorates, where our DFT code's match a calculation with all the electrons."}, "notes": ["A Bader charge is not an oxidation state: in a salt it's usually smaller, and in an alloy it also counts how the atoms share the space.", "Our own script averages the atoms' charges, and gives any maximum of the density on a bond between two like atoms of a non-metal or metalloid to those atoms.", "The values leave out spin–orbit coupling.", "The remaining notes are on the crystal's structure and ground state.", "The gap of a halide in r²SCAN+rVV10 is typically 25 to 35% too narrow, by our tests.", "With spin–orbit coupling a gap in r²SCAN+rVV10 is usually too narrow, so it needn't be nearer the real one than the gap without."], "values": {"mean_charges_e": {"Rb": 0.87, "Zr": 2.13, "I": -0.63, "Br": -0.66}, "mean_basin_volumes_Å3": {"Rb": 31.0, "Zr": 13.5, "I": 49.5, "Br": 39.4}}, "structure": {"cell": {"a": 8.174, "c": 10.544}, "sites": [["Rb", "4d", 0, 0.5, 0.25], ["Zr", "2a", 0, 0, 0], ["I", "8h", 0.249, 0.249, 0], ["Br", "4e", 0, 0, 0.246]], "relaxed_in": "r²SCAN+rVV10", "starting_structure": "a calculated one, made by putting other elements into a structure from the Materials Project or the Crystallography Open Database and relaxing it with the learned potential PET-OMat"}, "ground_state": {"method": "r²SCAN+rVV10", "program": "our DFT code", "energy_above_hull_meV_per_atom": 8, "magnetic_order": "none"}, "notes_on_the_results": {"notes": ["The remaining notes are on the crystal's structure and ground state.", "Another structure of this formula, one from Alexandria in space group C2/m, lies 6 meV per atom below the crystal."]}, "run_times": {"this_property": ["Our DFT code, r²SCAN+rVV10 single point with Bader charges (9 atoms, 5×5×5 k-mesh): 33 s on 4 vCPUs (Intel Xeon)."]}}